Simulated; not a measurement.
{"formula": "Ag2ZnIn2S5", "space_group": "Cm", "property": "surface energy and band edges", "of": {"face": "(1 0 0)", "terminations": ["S, with Ag at 0.12 Å beneath it as cut", "InS, with AgS at 2.08 Å beneath it as cut"]}, "method": {"name": "r²SCAN on a slab", "program": "dft"}, "notes": ["The cut breaks 4.3 Ag–S (2.52 Å) and 4.3 In–S (2.50 Å) bonds per nm², for the two new faces together.", "The slab's two sides differ, so its energy and stress are their means, and any pair of numbers is in the order of the terminations.", "The slab is bare and stoichiometric. A learned potential (PET-OMat) chose its cut.", "The remaining notes are on the crystal's structure and ground state.", "r²SCAN puts Cu's and Ag's filled d levels too high, so such a compound's gap is typically 0.6 to 1.1 eV too narrow, and can close."], "caution": "Some of these results are doubtful; see the notes after them.", "structure": {"cell": {"a": 20.972, "b": 3.984, "c": 5.849, "beta": 106.12}, "sites": [["Ag", "2a", 0, 0, 0], ["Ag", "2a", 0.2118, 0, 0.206], ["Zn", "2a", 0.4117, 0, 0.4127], ["In", "2a", 0.6032, 0, 0.6118], ["In", "2a", 0.8092, 0, 0.8003], ["S", "2a", 0.1066, 0, 0.8678], ["S", "2a", 0.3167, 0, 0.067], ["S", "2a", 0.5033, 0, 0.2746], ["S", "2a", 0.7061, 0, 0.4747], ["S", "2a", 0.903, 0, 0.6209]], "relaxed_in": "r²SCAN", "starting_structure": "a calculated one, made by putting other elements into a structure from the Materials Project or the Crystallography Open Database and relaxing it with the learned potential PET-OMat", "slab": {"atoms": 30, "thickness_A": 30.2, "surface_cell": {"a": 3.98, "b": 5.85, "gamma": 90.0}}}, "values": {"mean_surface_energy_J_per_m2": null, "ionisation_energy_eV": null, "electron_affinity_eV": null}, "ground_state": {"method": "r²SCAN", "program": "dft", "energy_above_hull_meV_per_atom": 21, "magnetic_order": "none"}, "notes_on_the_results": {"notes": ["As cut, the slab seems to have an electric field inside, from a polar cut or from charge that passes between its sides, and it wasn't relaxed. Another termination of this face needn't have one. Such a field tilts a slab's levels, and makes its energy depend on its thickness. So its figures are unreliable, and none is given as a value."], "on_the_method": {"known_error": "None applies, since it gives no value."}}, "run_times": {"this_property": ["The learned potential PET-OMat, first guess at the structure, which DFT may not use (10 atoms): 14 s on 4 vCPUs (AMD EPYC).", "The learned potential PET-OMat, screening and relaxations of candidate slabs, 5 runs (at most 128 atoms): from 50 s (1 face) to 3.6 min (15 faces) on 16 vCPUs, summing to 7.5 min.", "r²SCAN relaxation in a fixed cell, 2 runs (8 k-points, cell with vacuum): 71 s (60 atoms, 5 steps) and 2.6 min (90 atoms, 7 steps) on 16 vCPUs (AMD EPYC).", "r²SCAN single point, 19 runs: from 9 s (10 atoms, 153 k-points) to 4.8 min (80 atoms, 42 k-points, cell with vacuum) on 16 vCPUs (AMD EPYC), summing to 23 min.", "r²SCAN single point, 3 runs (10 atoms): from 28 s (144 k-points) to 31 s (160 k-points) on 4 vCPUs (AMD EPYC), summing to 88 s.", "r²SCAN single point with band energies (90 atoms, 10 k-points, bands at 14 k-points, cell with vacuum): 3.1 min on 16 vCPUs (AMD EPYC).", "r²SCAN single point with band energies (10 atoms, 100 k-points, bands at 1 k-point): 16 s on 4 vCPUs (AMD EPYC).", "HSE06 single point, 2 runs: 25 s (10 atoms, 100 k-points) and 3.0 min (60 atoms, 3 k-points, cell with vacuum) on 16 vCPUs (AMD EPYC).", "Together these used 11 vCPU-hours.", "These runs were for 7 cuts of its faces together."]}}